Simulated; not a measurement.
{"formula": "C9H13ClO4", "space_group": "P2_1", "property": "refractive index and optical absorption", "method": {"name": "r²SCAN+rVV10 by independent particles, moved to HSE06's gap, without excitons, local fields, phonons or spin–orbit coupling", "program": "dft", "known_error": "In our tests on three crystals of molecules or rare-gas atoms the refractive index was 6 to 9% too high, partly because their relaxed cells are denser than the measured ones."}, "notes": ["Local fields, which are strong in a molecule or a molecular ion, would lower the index most along its bonds, and can halve the birefringence, though they hardly changed a carbonate's.", "The onsets rest on HSE06's gap, which is too narrow in such crystals, and leave out excitons, which lower a real edge and so take back much of that error, or reverse it. In our two tests, that gap lay 0.3 and 0.4 eV above the measured edge of absorption.", "Coordinates of k are in the reciprocal axes of the conventional cell.", "The remaining notes are on the crystal's structure and ground state.", "In a crystal of molecules, the gap in r²SCAN+rVV10 was typically 35 to 45% narrower than by G₀W₀ in our tests."], "structure": {"cell": {"a": 9.318, "b": 4.566, "c": 11.52, "beta": 93.87}, "sites": [["C", "2a", 0.0732, 0, 0.2375], ["C", "2a", 0.0792, 0.3804, 0.7921], ["C", "2a", 0.124, 0.932, 0.3638], ["C", "2a", 0.197, 0.5798, 0.7635], ["C", "2a", 0.2095, 0.5141, 0.9576], ["C", "2a", 0.2725, 0.0659, 0.3908], ["C", "2a", 0.2715, 0.6665, 0.8608], ["C", "2a", 0.384, 0.9595, 0.3111], ["C", "2a", 0.3936, 0.8731, 0.8797], ["H", "2a", -0.001, 0.8753, 0.4918], ["H", "2a", 0.0875, 0.161, 0.7551], ["H", "2a", 0.1382, 0.3521, 0.154], ["H", "2a", 0.1317, 0.6935, 0.3721], ["H", "2a", 0.1432, 0.8825, 0.1808], ["H", "2a", 0.2123, 0.6454, 0.6752], ["H", "2a", 0.2644, 0.3039, 0.39], ["H", "2a", 0.3606, 0.048, 0.2238], ["H", "2a", 0.3708, 1.0316, 0.9471], ["H", "2a", 0.3837, 0.7207, 0.3054], ["H", "2a", 0.4142, 0.9912, 0.8003], ["H", "2a", 0.4911, 0.0307, 0.3428], ["H", "2a", 0.4923, 0.7606, 0.9106], ["O", "2a", 0.0226, 0.0388, 0.4409], ["O", "2a", 0.0775, 0.3042, 0.2177], ["O", "2a", 0.098, 0.3476, 0.9175], ["O", "2a", 0.2495, 0.5191, 0.061], ["Cl", "2a", 0.332, 0.9809, 0.5406]], "relaxed_in": "r²SCAN+rVV10", "starting_structure": "a measured one from the Crystallography Open Database"}, "values": {"refractive_index_at_long_wavelengths": 1.62, "electronic_permittivity": 2.63, "refractive_index_at_589_nm": 1.64, "refractive_index_at_589_nm_by_polarisation": {"along b": 1.57, "at 20° from a": 1.58, "at 24° from c": 1.76}, "birefringence_at_long_wavelengths": 0.172, "birefringence_at_589_nm": 0.191, "abbe_number": 46, "onset_of_direct_absorption_at_1_per_μm_eV": 5.35, "onset_above_band_gap_eV": 0.17, "onset_of_direct_absorption_at_10_per_μm_eV": 5.56, "direct_absorption_at_589_nm_per_μm": 0, "efficiency_of_an_ideal_solar_cell_0.5_μm_thick_by_direct_absorption_percent": 0.0}, "ground_state": {"method": "r²SCAN+rVV10", "program": "dft", "energy_above_hull_meV_per_atom": 193, "magnetic_order": "none"}, "notes_on_the_results": {"notes": ["Every transition is moved up by 1.23 eV, which makes the least direct gap 5.31 eV, as in HSE06. The band gap in HSE06 is 5.18 eV, and without phonons nothing is absorbed between the two.", "The transition across r²SCAN+rVV10's least direct gap, at the zone-boundary point k = (0.5, 0, −0.5), is forbidden or nearly so: its Kane energy 2|p|²/m is under 0.01 eV. The first transition at that point whose mean Kane energy is 1 eV or more lies 0.64 eV higher.", "Some polarisation reaches 1 per μm at 5.34 eV, and at 5.94 eV all of them do, a spread of 0.60 eV. The first polarisation lies at 34° from a and the last at 19° from a, 54° apart. In between, the strongest absorption falls back to 0.01 per μm, at 5.80 eV.", "Up to 12 eV, the mean ε₂, smoothed by 0.1 eV, has peaks of 3.6 at 6.0 eV, 0.47 at 7.2 eV and 3.1 at 10.0 eV.", "The remaining notes are on the crystal's structure and ground state.", "Its volume ends 8% smaller than in the measured structure from which it began. The calculation leaves out thermal and zero-point expansion."]}, "run_times": {"this_property": ["HSE06 single point with band energies (54 atoms, 12 k-points, bands at 6 k-points): 39 s on 16 vCPUs (AMD EPYC).", "r²SCAN+rVV10 single point with independent-particle optics (54 atoms, 36 k-points, 18-point k-mesh for the optics, 204 bands, k·p interpolation between the k-points): 36 s on 16 vCPUs (AMD EPYC).", "r²SCAN+rVV10 single point with independent-particle optics (54 atoms, 36 k-points, 1 k-point for the optics, 79 empty bands): 36 s on 16 vCPUs (AMD EPYC).", "Together these used 30 vCPU-minutes."]}}